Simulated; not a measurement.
{"formula": "Sc2Ni5AlB2", "space_group": "P4/mbm", "property": "plasma frequency and Fermi velocity", "method": {"name": "r²SCAN", "program": "The DFT code and BoltzTraP2 26.3.1", "known_error": "In our tests on 28 metals, its plasma frequencies missed the measured ones by 13% in the median and were mostly too high, most of all in the magnets Fe and FeSn, at 1.7 and 2.6 times the measured."}, "notes": ["BoltzTraP2 interpolated the bands from 609 irreducible k-points. The sums over the Fermi surface are at 300 K, without spin–orbit coupling. The plasma frequency is Drude's, unscreened. All electrons are taken to have one mean free path λ, which isn't calculated. Correlations that make electrons heavier are left out."], "structure": {"cell": {"a": 8.722, "c": 3.029}, "sites": [["Sc", "4g", 0.1784, 0.6784, 0], ["Ni", "2c", 0, 0.5, 0.5], ["Ni", "8j", 0.0675, 0.2254, 0.5], ["Al", "2a", 0, 0, 0], ["B", "4g", 0.3825, 0.8825, 0]], "relaxed_in": "r²SCAN", "starting_structure": "a calculated one from the Alexandria database"}, "values": {"plasma_frequency_eV": 3.91, "rms_fermi_velocity_1e5_m_per_s": 3.16, "resistivity_times_mean_free_path_1e-16_ohm_m2": 11.1, "lowest_plasma_frequency_eV": 3.23, "highest_plasma_frequency_eV": 5.01, "resistivity_times_mean_free_path_along_best_axis_1e-16_ohm_m2": 7.81, "resistivity_times_mean_free_path_along_worst_axis_1e-16_ohm_m2": 14.0}, "ground_state": {"method": "r²SCAN", "program": "dft", "energy_above_hull_meV_per_atom": 52, "magnetic_order": "none"}, "notes_on_the_results": {"notes": ["The plasma frequency is 3.23 eV in the ab plane and 5.01 along c, with a root mean square of 3.91. On their own k-mesh, these sums have 0.67 states per eV and atom at the Fermi level.", "The resistivity times λ is 14.0 × 10⁻¹⁶ Ω m² in the ab plane and 7.81 along c, with a harmonic mean of 11.1."]}, "run_times": {"this_property": ["r²SCAN single point with band energies, 7 runs (20 atoms, 224 k-points): from 10 s (bands at 112 k-points) to 53 s (bands at 320 k-points) on 16 vCPUs, summing to 3.8 min.", "BoltzTraP2, band interpolation and Boltzmann transport, 4 runs (20 atoms, 13 bands): from 5 s (50 irreducible k-points) to 7 s (609 irreducible k-points) on 4 vCPUs (Intel Xeon), summing to 22 s.", "Together these used 63 vCPU-minutes."]}}